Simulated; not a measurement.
{"formula": "MgPu2I6", "space_group": "C2/m", "property": "magnetic ground state among collinear orders", "method": {"name": "r²SCAN+rVV10", "program": "dft", "known_error": "On compounds of Ce, Yb and the actinides in our tests, it told rightly whether a magnet has a net moment or is an antiferromagnet in 29 of 41, and gave moments to 30 of 43 that have no magnetic order."}, "notes": ["The moments are spins alone, and a site's is that within a sphere whose radius is about 0.4 of its atom's shortest bond.", "A label such as I2 counts that element's sites, in the structure's order.", "The values with spin–orbit coupling rest on a further run, with no atom moved and the spins started along c. All the others leave it out. A small change in an actinide's spin doesn't show that the coupling matters little.", "A partly filled 5f shell has several states in r²SCAN, and a calculation can end in one that is up to 0.1 eV per atom above the lowest, with another gap and another ranking of the magnetic orders. In our tests, r²SCAN put plutonium's dihalides, Pu₂Cl₅ and Pu₂Br₅ 50 to 150 meV per atom below mixtures of the metal and the trihalide. That is doubtful, since a study of the phase diagram of Pu and PuCl₃ found no lower chloride (Los Alamos report LADC-5728).", "The moments on plutonium are the spins alone, without the orbital moment, which opposes the spin and is usually as large or larger. The real moments on plutonium, and their order, may be quite different, or they may vanish. With five 5f electrons plutonium's real moment is about 1 μB at most, and with six it is zero, so a larger spin here doesn't mean a larger real moment.", "r²SCAN puts the filled 5f levels of plutonium too high and the empty ones too low, so the real gap may be much wider than r²SCAN's, as it was by 1.5 to 2 eV in our tests of three dioxides."], "caution": "Some of these results are doubtful; see the notes after them.", "values": {"magnetic_order": "ferromagnetic", "kind_of_order_is_decided_in_this_method": false, "net_moment_μB_per_formula_unit": 12.0, "magnetisation_T": 0.41, "site_moments_μB": {"Pu": 5.39, "I2": -0.04}, "with_spin_orbit": {"sizes_of_spin_moments_μB": {"Pu": 5.2}, "net_spin_moment_μB_per_formula_unit": 11.74}, "without_it_on_the_same_k_points": {"sizes_of_spin_moments_μB": {"Pu": 5.39}, "net_spin_moment_μB_per_formula_unit": 12.0}}, "structure": {"cell": {"a": 16.496, "b": 4.175, "c": 10.385, "beta": 108.24}, "sites": [["Mg", "2a", 0, 0, 0], ["Pu", "4i", 0.3205, 0, 0.6419], ["I", "4i", 0.0258, 0, 0.2963], ["I", "4i", 0.3194, 0, 0.3386], ["I", "4i", 0.3705, 0, 0.971]], "relaxed_in": "r²SCAN+rVV10", "starting_structure": "a calculated one from the Alexandria database"}, "ground_state": {"method": "r²SCAN+rVV10", "program": "dft", "energy_above_hull_meV_per_atom": 35}, "notes_on_the_results": {"notes": ["By their coarse meshes of k-points, the list's energies can be several meV off.", "The magnetic order is undecided, since the lowest states are too close to rank with confidence. One of them has opposed spins and no net moment, and the values are for another.", "This is the lowest state found from 18 collinear starts. The list's distances and energies, per Pu, are from rougher runs with fewer k-points, on the structure relaxed from parallel spins. With the full k-points, and relaxed only where that promised a gain, the best other state lies 0.8 meV per Pu higher. The list leaves out further states, from +84 up."]}}